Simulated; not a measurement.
{"formula": "MnAu3Ga", "space_group": "Cmcm", "property": "altermagnetism and spin splitting", "method": {"name": "r²SCAN", "program": "dft", "known_error": "Its classing of a given order agreed with a second analysis for all 137 antiferromagnets in our tests, so it is as sure as the calculated order and structure."}, "notes": ["In the calculated order, spins are opposed in all of the Mn–Mn pairs at 4.47 Å and in none at 4.82 Å. The real crystal's pattern can be another.", "The values leave out spin–orbit coupling.", "The remaining notes are on the crystal's structure and ground state.", "r²SCAN can give a metal moments that are too large, or that the real one lacks, and can choose the wrong order."], "structure": {"cell": {"a": 4.826, "b": 14.362, "c": 4.82}, "sites": [["Mn", "4c", 0, 0.1495, 0.25], ["Au", "4c", 0, 0.5557, 0.25], ["Au", "4c", 0, 0.7502, 0.25], ["Au", "4c", 0, 0.9457, 0.25], ["Ga", "4c", 0, 0.354, 0.25]], "relaxed_in": "r²SCAN", "starting_structure": "a calculated one from the Alexandria database"}, "values": {"is_altermagnet": false, "largest_spin_moment_within_a_sphere_μB": 4.19}, "ground_state": {"method": "r²SCAN", "program": "dft", "energy_above_hull_meV_per_atom": 56, "magnetic_order": "antiferromagnetic"}, "notes_on_the_results": {"notes": ["It isn't an altermagnet, since a translation takes one spin's atoms to the other's, which makes the two spins' bands the same at every k-point. None of the orders that were searched is one."]}}